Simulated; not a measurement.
{"formula": "CaGeSiO5", "space_group": "C2/c", "property": "point defect", "of": {"defect": "Fe on Ge's site"}, "method": {"name": "r²SCAN supercell at one k-point, searched from several starting structures in PBEsol, corrected for its size, and set against HSE06's band edges", "program": "VASP 6.6.1, with our DFT code for the band edges and the permittivity, and pydefect 0.10.1 for the correction", "known_error": "Twenty-nine levels of Ti to Cu, nearly all in tetrahedral semiconductors, were 0.2 eV from measured ones on average, but both in gaps of over 3.5 eV were 0.8 too high; formation energies were 0.5 eV off for Schottky and Frenkel pairs, nearly all in halides, and a like calculation of neutral oxygen vacancies was 0.8 eV off."}, "notes": ["Charges from +2 to −4 were calculated, in a supercell of 80 atoms whose images lie 9.6 Å apart. There, at one mean-value k-point, away from Γ, VASP relaxed 35 defect structures with PBEsol, and then, with r²SCAN, the best at each charge that the defect held. A relaxation stops, often at its first step in the second functional, once it is predicted to gain under 4 meV more in the first or 8 meV in the second, and that gain is counted. One that runs out of steps may have up to 50 meV left. The size correction (after Kumagai and Oba) uses a static permittivity of 9.5 to 11.9 by axis.", "The remaining notes are on the crystal's structure and ground state.", "The gap in r²SCAN is typically 20 to 30% too narrow, by our tests."], "caution": "Some of these results are doubtful; see the notes after them.", "structure": {"cell": {"a": 6.483, "b": 8.606, "c": 6.767, "beta": 113.52}, "sites": [["Ca", "4e", 0, 0.3326, 0.25], ["Ge", "4a", 0, 0, 0], ["Si", "4e", 0, 0.6843, 0.25], ["O", "4e", 0, 0.0714, 0.25], ["O", "8f", 0.1014, 0.2063, 0.6121], ["O", "8f", 0.1887, 0.433, 0.9148]], "relaxed_in": "r²SCAN", "starting_structure": "a calculated one from the Open Quantum Materials Database"}, "values": {"host_band_gap_eV": 5.72, "stable_charges": [1, 0, -1, -2], "further_charges_may_be_stable": true, "transition_levels": [{"charges": "+1/0", "above_valence_band_eV": 1.19, "below_conduction_band_eV": 4.53}, {"charges": "0/-1", "above_valence_band_eV": 2.47, "below_conduction_band_eV": 3.25}, {"charges": "-1/-2", "above_valence_band_eV": 4.91, "below_conduction_band_eV": 0.81}], "formation_energy_with_fermi_level_at_valence_band_top_eV": {"+1": -0.35, "0": 0.84, "-1": 3.32, "-2": 8.23}, "formation_energy_with_fermi_level_in_mid_gap_eV": 0.45, "growth_for_these_energies": {"favours_the_defect": "most", "chemical_potentials_from_elements_at_0_K_eV": {"Fe": -2.62, "Ge": -3.35}, "in_equilibrium_with": ["O₂ gas at 1000 K and 1 bar", "solid SiO₂ from the Materials Project", "solid CaSiO₃ from the Materials Project", "solid Ca₃Fe₂Ge₃O₁₂ from the Materials Project"]}, "unpaired_electrons": {"+1": 3, "0": 4, "-1": 5, "-2": 4}, "capture_of_a_carrier": {"charge_before": 0, "captures": "electron", "zero_phonon_line_eV": 3.25, "relaxation_energy_eV": 1.05, "mean_phonon_energy_meV": 97, "huang_rhys_factor": 10.8, "classical_barrier_to_nonradiative_capture_eV": 1.16, "emission_peak_if_radiative_eV": 2.2, "emission_width_at_300_K_eV": 0.77}}, "ground_state": {"method": "r²SCAN", "program": "our DFT code", "energy_above_hull_meV_per_atom": 0, "magnetic_order": "none"}, "notes_on_the_results": {"notes": ["Aligned by the mean electrostatic potential, HSE06's valence-band top lies 0.87 eV below r²SCAN's, and its conduction-band bottom 0.32 eV above r²SCAN's, whose gap is 4.53 eV with the supercell's settings. Unless it is said below, a deep level stays put while those edges move, so its depth changes by that edge's shift.", "At a charge of −2, with four unpaired electrons and 92% of the atoms' spin on one Fe, it has 6 O at 1.89 to 2.23 Å, where Ge had 6 O at 1.80 to 1.95 Å. At a charge of −1, with five unpaired electrons and 86% of the atoms' spin on one Fe, it has 6 O at 1.87 to 2.09 Å, where Ge had 6 O at 1.80 to 1.95 Å. At a charge of 0, with four unpaired electrons and 86% of the atoms' spin on one Fe, it has 6 O at 1.77 to 2.04 Å, where Ge had 6 O at 1.80 to 1.95 Å. At a charge of +1, with three unpaired electrons and 83% of the atoms' spin on one Fe, it has 6 O at 1.76 to 1.93 Å, where Ge had 6 O at 1.80 to 1.95 Å.", "At a charge of 0 the defect can capture an electron from the conduction-band bottom, which frees 3.25 eV. The atoms then move, by 1.4 amu^½ Å in mass-weighted distance, and give 1.05 eV to phonons, so the emission peaks at 2.20 eV. Of that relaxation, 0.41 eV is the correction for the cell's size, mostly for the ions' polarisation beyond it. The motion and its forces are only those within the cell. By the forces that set off that motion, the phonons' mean energy is 97 meV, and so the Huang–Rhys factor is 11. That makes the band 0.75 eV wide at half its height in the cold, and 0.77 eV at 300 K. The two states' parabolas cross 1.2 eV up, which is the classical barrier to capture without light. Any error in HSE06's gap passes into these energies. Stiff modes rule the phonons' mean energy, so the Huang–Rhys factor is a lower bound. This isn't the light of a transition within Fe's own d or f shells, which wasn't calculated. The electron is taken from its band's edge, though by this method it first traps itself in this crystal, by 0.30 eV, which would lower the zero-phonon line by as much. In our tests in GaN, this method's emission peaks were 0.15 to 0.9 eV too low.", "Where Fe has a partly filled d or f shell, its levels are less sure, since r²SCAN misplaces such a shell. At a charge of +2 a state with four unpaired electrons lay lowest in PBEsol, but had some of its charge in a band. So the one that was kept, with no unpaired electrons, may be an excited state, and that charge more stable than it seems.", "With the Fermi level at the valence-band top, the formation energy is 0.66 eV at a charge of +2. By these runs that charge is never stable, and in a larger cell the defect may not keep it.", "O₂ is taken as no richer than at 1000 K and 1 bar, and all else is at 0 K. With the Fermi level less than 0.35 eV above the valence-band top, or less than 2.41 eV below the conduction-band bottom, its energy is below zero, so it would form until it had pushed the Fermi level back.", "Only the nearest neighbours are listed, so longer bonds may be left out. HSE06 often makes so wide a gap too narrow, by a few tenths of an eV or, in the widest, by over 2 eV, so levels may lie further from one edge or both than is given, and one just inside the true gap may be missed. The edges' error also passes into the formation energies of charged states, and of those with a shallow or localised carrier."]}, "run_times": {"this_property": ["Our DFT code, r²SCAN single point (16 atoms, 63 k-points): 8 s on 4 vCPUs (AMD EPYC).", "Our DFT code, HSE06 single point with band energies (16 atoms, 30 k-points, bands at 1 k-point): 46 s on 16 vCPUs (AMD EPYC).", "Our DFT code, r²SCAN single point with band energies (16 atoms, 135 k-points, bands at 4 k-points): 15 s on 4 vCPUs (AMD EPYC).", "Our DFT code, r²SCAN DFPT Γ-point phonons, permittivity and Born charges with their ground state (16 atoms, 63 k-points, further k-points of its own for the field's response): 18 s on 16 vCPUs (AMD EPYC).", "pydefect, finite-size charge corrections, 37 runs: 2 to 3 s each on 4 vCPUs (AMD EPYC), summing to 89 s.", "Its runs, timed or not, include those on the perfect crystal, and any on an element, but not those behind its hull of competing phases."]}}